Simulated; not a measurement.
{"title": "SF₄ breaking its S–F bond, on bare amorphous HfO₂", "sort": "an etchant's dissociation", "process": "chemical etching, by neutral molecules or atoms in a vacuum, with no ions, light or solvent", "equation": "the surface + SF₄(g) → 2 F (each on 1 Hf) + SF₂ (on 1 O), with the surface's O51–Hf74 formed, and Hf24–O51 and Hf55–O72 parted", "notation": "A star marks an atom that is bound to the rest of the solid, a dot a dangling bond, and (g) one molecule or atom in the gas.", "surface": "bare amorphous HfO₂.", "molecules": ["SF₄, sulfur tetrafluoride"], "series": [{"series": "A molecule breaks one of its bonds on a bare surface (the surface: bare amorphous HfO₂)", "what_changes": "the etchant", "here": "SF₄"}, {"series": "A molecule breaks one of its bonds on a bare surface (the etchant: SF₄)", "what_changes": "the surface and its site", "here": "bare amorphous HfO₂"}], "method": {"slab": "The slab was cut from a glass that the learned potential PET-MAD-S 1.6 quenched from the melt, and that r²SCAN+rVV10 relaxed to zero stress. Its lower part is held, and carries three split water molecules. That potential placed the water, and annealed the slab, and r²SCAN+rVV10 then chose among several forms. For this record DFT relaxed all but the 49 held atoms of the slab's 93 (Hf₂₈H₆O₅₉), in a periodic cell of 11.05 by 10.82 Å at 92° (1.19 nm²) that is 30 Å high.", "dft": "Plane-wave PAW DFT, with a cutoff of 570 eV (around which the plane waves fade out), the Γ point alone, Gaussian smearing of 0.01 eV and a dipole correction. Each gas is one molecule in a box, at the same cutoff. Structures were converged on r²SCAN+rVV10's own forces, to 0.03 eV/Å unless a doubt says otherwise, by our optimiser, in which a learned potential only chooses the next point. Each energy is then a single point with a search for lower electronic states, magnetic ones included. The values in HSE06-D3(BJ), rev-vdW-DF2, RPBE and ωB97M-V are such single points on r²SCAN+rVV10's structures, and not those methods' own minima or saddles. RPBE has no dispersion term, so can put a state that dispersion binds, as it does a large adsorbed molecule, far too high.", "search": "Paths were searched with the potential PET-MAD (PET-MAD-S 1.6, learned from r²SCAN without spin), with D3(BJ) added. From 16 choices of reacting atoms it relaxed 80 poses with the bonds half made, tried to climb from 16 of them to saddles, and drove the bonds from 10 other starts, and found 6 paths, repeats included. One of the lowest paths was then tried in DFT. A lower path, or another reaction altogether, may exist. Any barrier between the gas and the path's start wasn't searched for in DFT. Beside those counts, a second search from 40 new starts, with another learned potential, offered DFT no further path. The lowest product was sought from poses of the whole gas, and then by 645 relaxations in another learned potential, with the fragments set down at random sites or as in like cases' products. DFT relaxed 7 of the forms that those searches gave. The times that are listed leave out those searches' runs on the potentials.", "zero_point_terms": "They are harmonic, from the vibrations of 13 atoms at and around the reacting bonds, with all the others held.", "warnings": "The optimiser's points go through the program's interface for dynamics, which can warn of a trajectory's energy whenever the search jumps to an unrelated structure. A real change of electronic state at a given structure shows against its single point, and is then listed as a doubt."}, "known_errors": ["This sort of step hasn't been checked against measurements. Where 17 saddles from the same search were set against experiments, mostly for small molecules on silicon and metals, r²SCAN+rVV10's energy from the gas was off by 0.38 eV on average (70% of their mean size), and too low in 16.", "In a random 44 steps with a whole barrier, a harder search from another seed moved that by a mean 0.04 eV (3%), and lowered no highest saddle by over 0.05 eV, but in two it found only a barrier 0.3 or 0.5 eV (5 or 48%) higher. Of eight with a partial or stray path, it lowered one by 1.05 eV (75% of those barriers' mean). Of 11 with no barrier, it gave a saddle in one. ", "Energies are electronic ones, extrapolated to no smearing, with no zero-point, thermal or entropy terms and no spin–orbit coupling. They hold for this slab and coverage, and the slab's size wasn't varied for this case."], "doubts": ["This is one patch of 1.2 nm² of one glass, whose sites differ from each other and from other patches'.", "Some of these results are doubtful; see the notes after them."], "reacting_bonds": {"mechanism_searched": "One S–F bond parts. The halves were drawn towards open atoms of the surface, but are free to end anywhere, or to part further.", "site_and_mechanism": "with F drawn to Hf and S to O", "bonds_to_break": ["F95–S94"], "pairs_that_the_search_drew_together": ["Hf55–F95", "O72–S94"]}, "outcome": "No barrier was found along this path. DFT followed it downhill to the reacted state. It starts 0.17 eV below the reactants apart, with the gas's nearest atom 3.5 Å from one of the surface's. The lowest product found with no other bond of the gas parted is F (on 1 Hf) + SF₃ (on 1 Hf and 1 O).", "values": [{"quantity": "barrier from the path's start to its end", "definition": "No saddle was found, in r²SCAN+rVV10. The other methods didn't test that.", "eV": {"r²SCAN+rVV10": 0.0}}, {"quantity": "reaction energy", "definition": "The energy of the path's end less that of the reactants apart. It's negative where the step releases energy. The product is the minimum in which this path ends, and may not be the lowest.", "eV": {"r²SCAN+rVV10": -3.6, "HSE06-D3(BJ)": -3.54, "rev-vdW-DF2": -3.27, "RPBE": -2.92, "ωB97M-V": -3.65}, "agreement": "The slab's 4 methods with dispersion agree on the sign, and span 0.38 eV, or 11% of r²SCAN+rVV10's value. RPBE, without dispersion, has the same sign as r²SCAN+rVV10.", "zero_point_term_to_add_eV": {"r²SCAN+rVV10": 0.0}}, {"quantity": "reaction energy to the lowest product found, with no further reaction", "definition": "The energy of the same bond's splitting, to the lowest product of a separate search over sites and conformers, which a learned potential proposed and DFT relaxed. No path to that product was calculated. This case's series take this value. In it S94 is bonded to O82, F97, F96 and F98; F95 is bonded to Hf79. The path's own product is lower, but has reacted further.", "eV": {"r²SCAN+rVV10": -3.17, "HSE06-D3(BJ)": -3.01, "rev-vdW-DF2": -2.78, "RPBE": -1.74, "ωB97M-V": -3.13}, "agreement": "The slab's 4 methods with dispersion agree on the sign, and span 0.39 eV, or 12% of r²SCAN+rVV10's value. RPBE, without dispersion, has the same sign as r²SCAN+rVV10."}], "notes": ["DFT's first path had no barrier, and ended on the surface, before anything left, at -3.60 eV from the reactants apart in r²SCAN+rVV10. It then tried the proposed paths whose products the potential put lower. That gave a path whose saddles and end reach -2.14 eV, and whose end, which may be no minimum or may have reacted further, lies at -2.14 eV. It was less sound or not clearly better, so this record gives the first. The first's end lies at -3.60 eV."], "states": {"about": "All of these are r²SCAN+rVV10's, unless a key names another method. An atom's number is its place in the cell, and a bonded neighbour is any atom within about 1.3 times the sum of the covalent radii, which at a saddle can be a mere contact. Energies count from the surface before the step, with any arriving gas far away. A slab's gap and edges are those of the whole thin slab at its k-points, surface states and underside included, so they aren't the material's own. Where a molecule has no bound empty level, its LUMO is a state of its box. The dipole is the whole cell's, and is positive where its positive end is on top.", "in_order": [{"state": "the surface before the step", "is": "a minimum", "bonded_neighbours_Å": {"Hf55": "O72 1.97, O70 2.03, O81 2.05, O51 2.15, O66 2.18, O44 2.28", "O72": "Hf55 1.97, Hf74 2.01"}, "bader_charges_e": {"Hf55": 2.67, "O72": -1.3}, "gap_eV": {"r²SCAN+rVV10": 4.29, "HSE06-D3(BJ)": 5.35}, "band_edges_from_the_vacuum_eV": {"r²SCAN+rVV10": {"highest_filled": -7.09, "lowest_empty": -2.8}, "HSE06-D3(BJ)": {"highest_filled": -7.79, "lowest_empty": -2.43}}, "dipole_e_Å": -0.37}, {"state": "the arriving gas", "is": "a molecule of SF₄", "lengths_Å": {"F95–S94": 1.56}, "bonded_neighbours_Å": {"S94": "F95 1.56, F96 1.56, F98 1.66, F97 1.66", "F95": "S94 1.56"}, "bader_charges_e": {"S94": 2.69, "F95": -0.68}, "homo_lumo_gap_eV": {"r²SCAN+rVV10": 5.69, "HSE06-D3(BJ)": 7.04}}, {"state": "the path's start", "is": "no minimum, but the point from which DFT's free relaxation began, as the potential's search placed it", "energy_eV": -0.17, "lengths_Å": {"F95–S94": 1.56, "Hf55–F95": 4.65, "O72–S94": 3.48}}, {"state": "the path's end", "is": "a minimum", "energy_eV": -3.6, "lengths_Å": {"F95–S94": 4.27, "Hf55–F95": 4.58, "O72–S94": 1.45}, "bonded_neighbours_Å": {"Hf55": "F97 1.98, O70 2.01, O81 2.01, O66 2.11, O51 2.14, O44 2.27", "O72": "S94 1.45, Hf74 2.25", "S94": "O72 1.45, F96 1.57, F98 1.59", "F95": "Hf79 1.92"}, "bader_charges_e": {"Hf55": 2.72, "O72": -1.37, "S94": 2.75, "F95": -0.72, "sum over the atoms from the gas": -0.08}, "gap_eV": {"r²SCAN+rVV10": 4.16, "HSE06-D3(BJ)": 5.24}, "dipole_e_Å": -0.29, "other_bonds_since_the_reactants": "O51–Hf74, Hf55–F97 and Hf79–F95 formed, and Hf24–O51, Hf55–O72 and S94–F97 parted"}]}, "structures": {"about": "Positions in Å of the reacting groups and the atoms that hold them, with the vacuum along +z. The minima and saddles are r²SCAN+rVV10's. The slab is periodic in its plane, so two bonded atoms may be printed a cell apart.", "the path's start": "O44 5.72 4.44 13.64; O51 3.77 2.97 14.58; Hf55 5.05 4.19 15.81; O66 6.27 2.48 15.20; O70 6.25 5.72 16.36; O72 4.52 2.87 17.18; Hf74 4.92 1.08 16.34; Hf79 1.88 3.31 15.05; O81 3.37 5.33 15.57; S94 4.66 3.51 20.59; F95 3.34 4.22 20.13; F96 4.54 3.67 22.15; F97 5.39 5.01 20.57; F98 3.77 2.11 20.74", "the path's end": "O44 5.60 4.32 13.69; O51 3.68 2.68 16.02; Hf55 5.09 4.29 15.91; O66 6.23 2.60 15.38; O70 6.20 5.92 16.28; O72 4.74 1.46 18.57; Hf74 4.80 0.94 16.38; Hf79 1.82 3.16 15.43; O81 3.42 5.24 15.30; S94 4.42 2.47 19.56; F95 0.94 2.75 17.09; F96 3.00 3.01 19.16; F97 5.11 4.04 17.88; F98 3.86 1.58 20.75"}, "notes_on_the_results": {"doubts": ["Off the path, the search met a minimum at -1.51 eV in r²SCAN+rVV10, in which bonds have already changed (Hf84–F98 formed, and S94–F98 parted). So there may be an easier way, and no value counts from it.", "By the path's end, S94–F97 parted too. The search didn't ask for that, and the energies include it."]}, "run_times": ["search for the step's paths with the learned potential PET-MAD and D3(BJ) (98 atoms): 3,770 s on 16 vCPUs (AMD EPYC).", "starts for a second search with the learned potential PET-MAD and D3(BJ) (98 atoms): 319 s on 8 vCPUs (AMD EPYC).", "searches for saddles and their ends with a learned potential, and not DFT (98 atoms): 57 s on one shared H100.", "r²SCAN+rVV10 relaxation, with the learned potential PET-MAD choosing the steps, 20 runs (93 to 98 atoms): 53 to 437 s each on 16 vCPUs (AMD EPYC, AMD EPYC 9755, Intel Xeon, Intel Xeon 6975P-C, Intel Xeon Platinum 8375C).", "r²SCAN+rVV10 single point, with a search for lower electronic states, 24 runs (93 to 98 atoms): 117 to 556 s each on 16 vCPUs (AMD EPYC, AMD EPYC 9755, Intel Xeon, Intel Xeon 6975P-C, Intel Xeon Platinum 8375C).", "r²SCAN+rVV10 relaxation of a molecule in the DFT code, with the learned potential PET-MAD choosing the steps (5 atoms): 26 s on 8 vCPUs (AMD EPYC).", "r²SCAN+rVV10 single point of a molecule in the DFT code, with a search for lower electronic states (5 atoms): 24 s on 8 vCPUs (AMD EPYC).", "r²SCAN+rVV10 search for saddles and their ends in the DFT code, with the learned potential PET-MAD choosing the steps, 2 runs (98 atoms): 456 to 4,360 s each on 16 vCPUs (AMD EPYC, Intel Xeon).", "rev-vdW-DF2 single point, with a search for lower electronic states, 4 runs (93 to 98 atoms): 90 to 146 s each on 16 vCPUs (AMD EPYC 9755, Intel Xeon).", "RPBE single point, with a search for lower electronic states, 4 runs (93 to 98 atoms): 48 to 93 s each on 16 vCPUs (AMD EPYC, AMD EPYC 9755).", "HSE06-D3(BJ) single point, with a search for lower electronic states, 2 runs (98 atoms): 19 to 20 s each on one H100.", "ωB97M-V single point, with a search for lower electronic states, 2 runs (98 atoms): 50 to 54 s each on one H100.", "rev-vdW-DF2 single point of a molecule in the DFT code, with a search for lower electronic states (5 atoms): 17 s on 8 vCPUs (AMD EPYC).", "RPBE single point of a molecule in the DFT code, with a search for lower electronic states (5 atoms): 8 s on 8 vCPUs (AMD EPYC).", "HSE06-D3(BJ) single point of a molecule in the DFT code, with a search for lower electronic states (5 atoms): 17 s on 8 vCPUs (AMD EPYC).", "ωB97M-V single point of a molecule in the DFT code, with a search for lower electronic states (5 atoms): 55 s on 8 vCPUs (AMD EPYC).", "HSE06-D3(BJ) single point, with a search for lower electronic states, 2 runs (93 atoms): 428 to 1,433 s each on 16 vCPUs (AMD EPYC, Intel Xeon).", "ωB97M-V single point, with a search for lower electronic states, 2 runs (93 atoms): 1,621 to 2,391 s each on 16 vCPUs (AMD EPYC, Intel Xeon).", "rev-vdW-DF2 single points on 2 structures in the DFT code, with a search for lower electronic states, 2 runs (98 atoms): 146 to 421 s each on 16 vCPUs (Intel Xeon).", "RPBE single points on 2 structures in the DFT code, with a search for lower electronic states, 2 runs (98 atoms): 106 to 246 s each on 16 vCPUs (AMD EPYC, Intel Xeon).", "HSE06-D3(BJ) single points on 2 structures in the DFT code, with a search for lower electronic states, 2 runs (98 atoms): 829 to 1,975 s each on 16 vCPUs (AMD EPYC, Intel Xeon).", "ωB97M-V single points on 2 structures in the DFT code, with a search for lower electronic states, 2 runs (98 atoms): 3,751 to 6,574 s each on 16 vCPUs (AMD EPYC, AMD EPYC 9755).", "r²SCAN+rVV10 force constants by finite differences in the DFT code, 6 runs (93 to 98 atoms): 381 to 2,942 s each on 16 vCPUs (AMD EPYC, Intel Xeon).", "r²SCAN+rVV10 force constants by finite differences in the DFT code (5 atoms): 89 s on 8 vCPUs (AMD EPYC)."]}